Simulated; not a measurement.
{"formula": "CsCdBr3", "space_group": "P6_3/mmc", "property": "point defect", "of": {"defect": "Cd vacancy"}, "method": {"name": "r²SCAN+rVV10 supercell at one k-point, searched from several starting structures in PBEsol, corrected for its size, and set against HSE06's band edges", "program": "VASP 6.6.1, with our DFT code for the band edges and the permittivity, and pydefect 0.10.1 for the correction", "known_error": "This sort of defect wasn't checked systematically, but donors' levels deeper than 0.1 eV were 0.4 eV from measured ones on average, and anion vacancies' 0.6 eV, and localised holes were up to 0.8 eV too deep; formation energies were 0.5 eV off for Schottky and Frenkel pairs, nearly all in halides, and a like calculation of neutral oxygen vacancies was 0.8 eV off."}, "notes": ["Charges from +2 to −2 were calculated, in a supercell of 50 atoms whose images lie 10.1 Å apart. There, at one mean-value k-point, away from Γ, VASP relaxed 31 defect structures with PBEsol, and then, with r²SCAN+rVV10, the best at each charge that the defect held. A relaxation stops, often at its first step in the second functional, once it is predicted to gain under 4 meV more in the first or 8 meV in the second, and that gain is counted. One that runs out of steps may have up to 50 meV left. The size correction (after Kumagai and Oba) uses a static permittivity of 6.8 to 10.9 by axis.", "At a charge of 0 or above, the vacancy's holes can bond the anions around it in many ways. So further starting structures brought those anions together, or moved one towards the empty site. The most promising new structures, if any, were also relaxed in r²SCAN+rVV10, and count where it finds them clearly lower. A still lower one isn't ruled out.", "The remaining notes are on the crystal's structure and ground state.", "The gap of a halide in r²SCAN+rVV10 is typically 25 to 35% too narrow, by our tests."], "caution": "Some of these results are doubtful; see the notes after them.", "structure": {"cell": {"a": 7.637, "c": 6.656}, "sites": [["Cs", "2c", "1/3", "2/3", 0.25], ["Cd", "2a", 0, 0, 0], ["Br", "6h", 0.8321, 0.6642, 0.25]], "relaxed_in": "r²SCAN+rVV10", "starting_structure": "a measured one from the Crystallography Open Database"}, "values": {"host_band_gap_eV": 4.12, "stable_charges": [2, -1, -2], "further_charges_may_be_stable": true, "transition_levels": [{"charges": "+2/-1", "above_valence_band_eV": 0.44, "below_conduction_band_eV": 3.68}, {"charges": "-1/-2", "above_valence_band_eV": 1.87, "below_conduction_band_eV": 2.25, "kind": "hole localised at the defect"}], "formation_energy_with_fermi_level_at_valence_band_top_eV": {"+2": 2.13, "0": 3.06, "-1": 3.46, "-2": 5.33}, "formation_energy_with_fermi_level_in_mid_gap_eV": 1.21, "growth_for_these_energies": {"favours_the_defect": "most", "chemical_potentials_from_elements_at_0_K_eV": {"Cd": -1.21}, "in_equilibrium_with": ["Br₂ gas at 1000 K and 1 bar", "solid CsBr from the Materials Project"]}, "opposite_growth": {"chemical_potentials_from_elements_at_0_K_eV": {"Cd": 0.0}, "in_equilibrium_with": ["elemental Cd"], "adds_to_formation_energy_eV": 1.21}, "unpaired_electrons": {"+2": 0, "-1": 1, "-2": 0}, "capture_of_a_carrier": {"charge_before": -1, "captures": "electron", "zero_phonon_line_eV": 2.25, "relaxation_energy_eV": 1.46, "mean_phonon_energy_meV": 15, "huang_rhys_factor": 94.6, "classical_barrier_to_nonradiative_capture_eV": 0.11, "emission_peak_if_radiative_eV": 0.79, "emission_width_at_300_K_eV": 0.66}}, "ground_state": {"method": "r²SCAN+rVV10", "program": "our DFT code", "energy_above_hull_meV_per_atom": 0, "magnetic_order": "none"}, "notes_on_the_results": {"notes": ["Aligned by the mean electrostatic potential, HSE06's valence-band top lies 0.41 eV below r²SCAN+rVV10's, and its conduction-band bottom 0.19 eV above r²SCAN+rVV10's, whose gap is 3.51 eV with the supercell's settings. Unless it is said below, a deep level stays put while those edges move, so its depth changes by that edge's shift.", "The level (+2/−1) is where those two charges cross, but the charge +1 may be stable between them, since no state was found that holds its electron, but with a calculated band mass of 0.34 free-electron masses that would be bound too tightly for a hydrogen-like model. Whatever that state's energy, the charges +2 and 0 cross 0.47 eV above the valence-band top and 3.65 eV below the conduction-band bottom. At the level (−1/−2) the hole is localised on a pair of Br that were 4.26 Å apart. Its energy is taken from the orbital that it empties, in the distorted cell with that orbital filled, since r²SCAN would spread it out, and moves with the valence-band top from r²SCAN to HSE06.", "At a charge of −2, its 6 nearest Br (at first 2.78 Å away) move about 0.15 Å outwards, and its 2 nearest Cd (at first 3.33 Å away) move about 0.35 Å inwards. At a charge of +2, one Br atom nearby moves 2.1 Å towards the site, and then has 4 Br at 2.52 to 3.05 Å, while 2 other Br atoms move 1.4 to 1.5 Å, and 5 atoms have between them formed 4 Br–Br bonds of 2.52 to 2.81 Å. At a charge of −1 the defect has the localised hole. It is shared by two Br, which close from 4.26 to 2.97 Å and hold 48% and 46% of its orbital.", "At a charge of 0 it or the atoms near it can rearrange, but the best such structure that was found misses being stable by 0.05 eV where it comes nearest: one Br atom nearby moves 2.1 Å towards the site, and then has 1 Br at 2.64 Å and 1 Cd at 2.68 Å, and 3 atoms have between them formed 2 Br–Br bonds of 2.54 to 2.64 Å.", "At a charge of −1 the defect can capture an electron from the conduction-band bottom, which frees 2.25 eV. The atoms then move, by 13.2 amu^½ Å in mass-weighted distance, and give 1.46 eV to phonons, so the emission peaks at 0.79 eV. Of that relaxation, 0.30 eV is the correction for the cell's size, mostly for the ions' polarisation beyond it. The motion and its forces are only those within the cell. By the forces that set off that motion, the phonons' mean energy is 15 meV, and so the Huang–Rhys factor is 95. That makes the band 0.35 eV wide at half its height in the cold, and 0.66 eV at 300 K. The two states' parabolas cross 0.11 eV up, which is the classical barrier to capture without light. Any error in HSE06's gap passes into these energies. Stiff modes rule the phonons' mean energy, so the Huang–Rhys factor is a lower bound. The electron is taken from its band's edge, though by this method it first traps itself in this crystal, by 0.41 eV, which would lower the zero-phonon line by as much. In our tests in GaN, this method's emission peaks were 0.15 to 0.9 eV too low.", "These further numbers aren't settled. A state at a charge of +1 isn't counted, since this method can't put a further, loosely held hole on the same footing as the trapped first one. If it is counted, then by r²SCAN+rVV10's own states, at +2, +1, 0, −1 and −2, without the trapped one, the metastable (+2/+1) lies 0.51 eV above the valence-band top.", "By this method a hole also traps itself in the perfect crystal, by 0.40 eV, so no more than the rest of its depth binds it to the defect.", "Br₂ is taken as no richer than at 1000 K and 1 bar, and all else is at 0 K. With the Fermi level less than 1.46 eV below the conduction-band bottom its energy is below zero, so it would form until it had pushed the Fermi level back.", "Only the nearest neighbours are listed, so longer bonds may be left out. HSE06 often makes so wide a gap too narrow, by a few tenths of an eV or, in the widest, by over 2 eV, so levels may lie further from one edge or both than is given, and one just inside the true gap may be missed. The edges' error also passes into the formation energies of charged states, and of those with a shallow or localised carrier.", "The remaining notes are on the crystal's structure and ground state.", "The crystal's relaxation began in space group P6_3mc with 10 atoms in the primitive cell, and ended within 0.03 Å of the higher symmetry of space group P6_3/mmc."]}, "run_times": {"this_property": ["Our DFT code, r²SCAN single point, 2 runs (10 atoms): 8 s (36 k-points) and 14 s (150 k-points) on 4 vCPUs (AMD EPYC).", "Our DFT code, r²SCAN single point with band energies, 2 runs (10 atoms, 36 k-points): 10 s (bands at 8 k-points) and 17 s (bands at 40 k-points) on 4 vCPUs (AMD EPYC).", "Our DFT code, HSE06 single point with band energies (10 atoms, 3×3×3 k-mesh, bands at 1 k-point): 64 s on 16 vCPUs (Intel Xeon).", "Our DFT code, r²SCAN single point with band energies (10 atoms, 80 k-points, bands at 4 k-points): 14 s on 4 vCPUs (Intel Xeon 6975P-C).", "Our DFT code, r²SCAN DFPT Γ-point phonons, permittivity and Born charges with their ground state (10 atoms, 36 k-points, further k-points of its own for the field's response): 2.8 min on 4 vCPUs (Intel Xeon Platinum 8175M).", "pydefect, finite-size charge corrections, 35 runs: 2 to 4 s each on 4 vCPUs (AMD EPYC), summing to 81 s.", "Its runs, timed or not, include those on the perfect crystal, and any on an element, but not those behind its hull of competing phases."]}}